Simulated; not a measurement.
{"film": "amorphous InGaZnO₄ (cooled at 270 K/ps)", "defect": "one H in an oxygen vacancy", "method": "Plane-wave PAW DFT in VASP 6.6.1, with the potentials In_d, Ga_d_GW, Zn, O and H, at 450 eV, in a periodic amorphous cell of about 72 metal atoms, made self-consistent at the one k-point (¼, ¼, ¼). Each run begins with a rough one in PBEsol, which in a charged cell gives a BRMIX warning, as it starts from neutral atoms. Every run is a single point at a structure that r²SCAN relaxed in our DFT code, in a cell that a learned potential had quenched. A defect's structure is a minimum from a search about one site. It needn't be the lowest there, nor its charge the stable one. The cell has one defect for about 100 O, and a uniform background cancels any charge. Its O are matched to the perfect film's by the least movement, which also names any vacant site, and a distance from the defect is from the nearest of that site and its H. r²SCAN and LAK are meta-GGAs, and HSE06 is a screened hybrid. A hyperfine coupling, as ESR or ENDOR sees it, is between the cell's one unpaired electron and a nucleus, with the atoms at rest, scalar relativity and no spin–orbit coupling. It has an isotropic (Fermi contact) part and a dipolar one, and its principal values include both. The core's polarisation is included for O, and left out for the metals. The nuclear g-factors are 5.586 for ¹H, −0.758 for ¹⁷O, 1.231 for ¹¹⁵In, 1.344 for ⁶⁹Ga and 0.350 for ⁶⁷Zn, from PySCF's table. An atom's spin is that within its own sphere, so the atoms' spins add up to less than one, and H's small sphere holds only about 37% of a neutral H atom's. The spread is the share of the atoms over which the spin lies, by the participation ratio of their spins' sizes. The pattern's standard deviation is that in field of all the ESR lines together, resolved splittings included, from the couplings of all the cell's In, Ga and H, taken as those isotopes, over all directions, at a g of 2 and in a much greater field. It isn't one line's width, and where one nucleus gives most of it, ESR may see separate lines. In, Ga and Zn count as bonded to O within 2.65, 2.35 and 2.5 Å, and to H within 2.45, 2.2 and 2.25, and H to O within 1.3.", "film's_making": "The film is modelled by 8 cubic, periodic and stoichiometric cells of 168 atoms, with no surface and no hydrogen of their own. A learned potential cooled each from a melt, at 270 K/ps from 1,900 to 700 K, at no pressure. r²SCAN relaxed the cells to zero pressure, though a cube keeps a shear stress of about 1 GPa, and aged them: it put a vacancy (neutral, and +2) or a proton at each O, or a hydride beside each metal atom, relaxed, undid that and relaxed again, and kept any form that was over 0.04 eV lower with no O–O or metal–metal bond. A wider search can still find lower ones. A sputtered or ALD film isn't made so, and its structure may differ.", "known_errors": "Such a form is almost never the stable one, and many sites have none. Of about 2,100, 99% lay over the mean of the two neighbouring charges in HSE06, and a neutral H atom by 1.7 to 3.2 eV. In eight small radicals in r²SCAN, each element's largest principal values were on average within 3% of those of PySCF with all electrons. In another, whose spin lies in a p orbital of O, r²SCAN's isotropic part there was 50% too large, and HSE06's 4%. At a Zn with spin in its d shell, the core's term that is left out can exceed the isotropic coupling. In six defects' cells in r²SCAN, four k-points moved the largest isotropic coupling by at most 3%, though in three the gap closed, so a larger cell, which wasn't tried, might not hold the electron so. LAK's and HSE06's values are at r²SCAN's structure, and would differ at their own. No second code has repeated a film.", "lab_check": "Against the largest principal values at ten nuclei, of interstitial Zn in ZnSe, H in CaF₂, muonium in MgO and the radicals ZnH, GaO and InO, HSE06's median miss was 5%, with eight within 30%, which passes our bars of 15% and three quarters. r²SCAN's was 5%, and LAK's 6%. But the only Ga and In among them, in GaO and InO, were 46 and 68% too small in HSE06, 30 and 44% in r²SCAN, and 10 and 12% in LAK. We found no measured coupling of a vacancy, or in a film.", "series": "Hyperfine couplings: single H atoms in oxygen vacancies in amorphous InGaZnO₄ (cooled at 270 K/ps)", "cell": {"name": "cell 8, site 156", "atoms_with_no_defect": "In24 Ga24 Zn24 O96", "side_Å": 12.96, "film's_density_g/cm³": 5.75}, "charge": "0", "hydrogen_is": "H on metal", "metals_about_the_vacant_site_in_the_perfect_film": "In2Zn2", "atoms_within_4_Å_of_the_defect_or_described_below,_by_their_numbers_in_this_cell,_xyz_in_Å": "the vacant site: 0.26 -0.05 -0.17; H 167: 0.00 0.00 0.00; Zn 55: -1.36 -0.08 -0.82; Zn 67: 0.37 -1.21 1.10; O 140: 1.73 -0.02 1.83; O 139: -0.92 2.19 0.98; O 103: 2.72 -0.30 -0.93; O 130: -0.47 -0.96 -2.50; O 73: 0.60 -2.68 -0.15; In 16: 1.39 -1.82 -1.89; O 119: -2.70 -0.42 0.68; Ga 35: 3.10 0.49 0.67; Ga 24: -2.25 1.10 1.70; In 6: 0.65 1.69 2.46; O 165: -0.89 -2.15 2.33; O 111: 0.49 1.92 -2.81; O 145: -2.28 0.89 -2.21; O 127: -1.13 0.60 3.12; Ga 41: -0.81 0.75 -3.54; Zn 50: -2.62 -2.60 1.19; In 18: 5.35 2.80 4.39; In 5: 1.13 -0.03 6.13; In 20: 4.73 5.43 2.51; Zn 53: 3.11 2.99 2.16", "about_this_form": ["This form is a minimum in r²SCAN, but not in HSE06. Relaxing it in HSE06 in our DFT code led to another structure, with a move of 1.1 Å and a formation energy about 0.2 eV lower. All values here, HSE06's included, are at r²SCAN's structure.", "A wider search in r²SCAN has since found a lower form at this site and charge.", "In r²SCAN this form's highest filled level lies over the conduction edge or within 0.3 eV of it, so in a larger cell the band may take its electrons."], "electrons": "one more than O²⁻, OH⁻, H⁻ and H₂ need", "spin's_spread": {"r²SCAN": 0.035, "LAK": 0.033, "HSE06": 0.028}, "atom_with_the_most_spin_in_its_sphere": {"r²SCAN": "In 6", "LAK": "In 6", "HSE06": "In 6"}, "nuclei,_which_are_any_H_and_the_atoms_with_the_most_spin_or_contact_density": [{"nucleus": "¹H of atom 167", "neighbours_(and_how_many_O_each_metal_has)": "Zn at 1.59 Å (3 O), Zn at 1.68 Å (3 O); nearest O at 2.51 and 2.57 Å", "spin_in_s,_p_and_d": {"r²SCAN": "0.003 0.000 0.000", "LAK": "0.002 0.000 0.000", "HSE06": "0.002 0.000 0.000"}, "isotropic_coupling_MHz": {"r²SCAN": 10.8, "LAK": 8.9, "HSE06": 7.5}, "principal_values_MHz": {"r²SCAN": [9.4, 10.2, 12.6], "LAK": [7.5, 8.3, 10.8], "HSE06": [6.1, 6.9, 9.5]}}, {"nucleus": "¹¹⁵In of atom 6", "neighbours": "O at 2.11, 2.20, 2.22 and 2.49 Å; nearest metal Zn at 2.80 Å", "from_the_defect_Å": 3.05, "in_the_perfect_film": "O at 2.05, 2.09, 2.14, 2.14 and 2.41 Å; nearest metal Ga at 3.08 Å", "moved_from_there_Å": 3.09, "spin_in_s,_p_and_d": {"r²SCAN": "0.178 0.078 0.000", "LAK": "0.192 0.085 -0.004", "HSE06": "0.216 0.079 0.003"}, "isotropic_coupling_MHz": {"r²SCAN": 5696, "LAK": 5977, "HSE06": 6205}, "principal_values_MHz": {"r²SCAN": [5615, 5620, 5852], "LAK": [5885, 5893, 6154], "HSE06": [6114, 6121, 6378]}}, {"nucleus": "¹⁷O of atom 139", "neighbours_(and_how_many_O_each_metal_has)": "Ga at 1.86 Å (4 O), Zn at 1.92 Å (4 O), In at 2.22 Å (4 O)", "from_the_defect_Å": 2.57, "in_the_perfect_film": "Ga at 1.87 Å (4 O), Zn at 1.91 Å (4 O), In at 2.14 Å (5 O)", "moved_from_there_Å": 0.57, "spin_in_s,_p_and_d": {"r²SCAN": "0.006 0.066 0.000", "LAK": "0.007 0.069 0.000", "HSE06": "0.007 0.067 0.000"}, "isotropic_coupling_MHz": {"r²SCAN": -55.6, "LAK": -59.5, "HSE06": -56.7}, "principal_values_MHz": {"r²SCAN": [-42.7, -42.8, -81.4], "LAK": [-47.0, -47.3, -84.2], "HSE06": [-43.3, -43.5, -83.3]}}, {"nucleus": "¹⁷O of atom 140", "neighbours_(and_how_many_O_each_metal_has)": "Ga at 1.87 Å (4 O), Zn at 1.94 Å (3 O), In at 2.11 Å (4 O)", "from_the_defect_Å": 2.48, "in_the_perfect_film": "Ga at 1.83 Å (4 O), Zn at 1.89 Å (4 O), Ga at 1.92 Å (5 O)", "moved_from_there_Å": 1.08, "spin_in_s,_p_and_d": {"r²SCAN": "0.006 0.063 0.000", "LAK": "0.006 0.064 0.000", "HSE06": "0.006 0.066 0.000"}, "isotropic_coupling_MHz": {"r²SCAN": -49.0, "LAK": -52.1, "HSE06": -52.4}, "principal_values_MHz": {"r²SCAN": [-36.5, -36.8, -73.7], "LAK": [-40.4, -40.6, -75.4], "HSE06": [-38.8, -39.2, -79.2]}}, {"nucleus": "⁶⁷Zn of atom 53", "neighbours": "O at 1.88, 1.93, 1.98 and 2.32 Å; nearest metal In at 2.80 Å", "from_the_defect_Å": 4.78, "in_the_perfect_film": "O at 1.86, 1.87, 1.94 and 2.34 Å; nearest metal In at 3.03 Å", "moved_from_there_Å": 0.4, "spin_in_s,_p_and_d": {"r²SCAN": "0.000 0.015 0.027", "LAK": "-0.001 0.016 0.026", "HSE06": "0.002 0.017 0.023"}, "isotropic_coupling_MHz": {"r²SCAN": -0.7, "LAK": -5.4, "HSE06": 4.0}, "principal_values_MHz": {"r²SCAN": [-3.7, -9.3, 11.0], "LAK": [7.3, -9.2, -14.3], "HSE06": [0.4, -4.3, 15.7]}}, {"nucleus": "¹¹⁵In of atom 18", "neighbours": "O at 2.06, 2.07, 2.13, 2.16 and 2.24 Å; nearest metal Zn at 2.87 Å", "from_the_defect_Å": 7.41, "in_the_perfect_film": "O at 2.07, 2.07, 2.10, 2.21 and 2.34 Å; nearest metal Zn at 2.90 Å", "moved_from_there_Å": 0.19, "spin_in_s,_p_and_d": {"r²SCAN": "0.004 0.002 0.001", "LAK": "0.003 0.003 0.001", "HSE06": "0.003 0.002 0.001"}, "isotropic_coupling_MHz": {"r²SCAN": 110, "LAK": 95, "HSE06": 89}, "principal_values_MHz": {"r²SCAN": [107, 107, 118], "LAK": [91, 92, 103], "HSE06": [86, 86, 97]}}, {"nucleus": "¹¹⁵In of atom 5", "neighbours": "O at 2.07, 2.07, 2.07, 2.18 and 2.25 Å; nearest metal Ga at 2.96 Å", "from_the_defect_Å": 6.23, "in_the_perfect_film": "O at 2.06, 2.07, 2.10, 2.10 and 2.29 Å; nearest metal Ga at 2.96 Å", "moved_from_there_Å": 0.14, "spin_in_s,_p_and_d": {"r²SCAN": "0.003 0.001 0.001", "LAK": "0.002 0.001 0.001", "HSE06": "0.003 0.001 0.001"}, "isotropic_coupling_MHz": {"r²SCAN": 88.4, "LAK": 68.8, "HSE06": 70.2}, "principal_values_MHz": {"r²SCAN": [86.1, 86.6, 92.6], "LAK": [66.3, 66.9, 73.3], "HSE06": [67.8, 68.3, 74.6]}}, {"nucleus": "¹¹⁵In of atom 20", "neighbours": "O at 2.07, 2.07, 2.18, 2.21, 2.43 and 2.43 Å; nearest metal Zn at 2.93 Å", "from_the_defect_Å": 7.57, "in_the_perfect_film": "O at 2.06, 2.07, 2.16, 2.17, 2.50 and 2.52 Å; nearest metal Zn at 3.00 Å", "moved_from_there_Å": 0.08, "spin_in_s,_p_and_d": {"r²SCAN": "0.002 0.000 0.000", "LAK": "0.001 0.000 0.000", "HSE06": "0.001 0.000 0.000"}, "isotropic_coupling_MHz": {"r²SCAN": 47.7, "LAK": 35.8, "HSE06": 33.1}, "principal_values_MHz": {"r²SCAN": [47.0, 47.3, 48.8], "LAK": [35.0, 35.4, 37.0], "HSE06": [32.5, 32.8, 34.1]}}], "ESR_pattern's_standard_deviation_mT": {"whole": {"r²SCAN": 584.8, "LAK": 613.6, "HSE06": 636.9}, "without_the_nucleus_that_adds_most": {"r²SCAN": 17.4, "LAK": 13.8, "HSE06": 13.4}}, "run_times": ["r²SCAN single point with spin, and hyperfine couplings, in VASP (168 atoms): 1,598 s on 16 vCPUs (Intel Xeon).", "LAK single point with spin, and hyperfine couplings, in VASP (168 atoms): 2,112 s on 16 vCPUs (Intel Xeon).", "HSE06 single point with spin, and hyperfine couplings, in VASP (168 atoms): 4,114 s on 32 vCPUs (AMD EPYC)."]}